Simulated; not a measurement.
{"material": "amorphous Ta₆₀Ba₄₀ oxide", "nominal_atomic_percent": {"Ba": 13.79, "O": 65.52, "Ta": 20.69}, "how_its_cells_were_made": "The learned potential PET-MAD-S 1.6 cooled 6 melts of about 97 atoms (starting temperature 4300 to 4500 K) at 94 to 99 K/ps, with its pressure corrected to DFT's, to 45% of their starting temperature, and then to 300 K in a few ps. VASP, in r²SCAN+rVV10 without spin, then relaxed each glass's atoms and volume at 0 K. Springs kept the hot anions from pairing. So fast a quench leaves more disorder than a real glass has, and the composition may really crystallise or unmix.", "cell": "Number 5 of 6. One cell's values scatter about the glass's.", "atoms_in_the_cell": {"Ba": 13, "O": 63, "Ta": 20}, "structure": {"method": "A learned potential's quench, last relaxed in r²SCAN+rVV10 by our DFT code.", "cubic_cell_side_angstrom": 11.666, "positions_angstrom": {"Ba": [[8.51, 10.2, 4.0], [2.38, 6.81, 5.31], [1.61, 6.61, 0.03], [3.9, 3.3, 6.02], [5.77, 5.36, 11.28], [0.99, 9.22, 8.15], [0.56, 9.08, 3.42], [6.79, 2.11, 8.44], [8.75, 6.02, 2.71], [11.01, 1.14, 9.31], [6.45, 1.82, 3.51], [0.1, 3.96, 6.88], [5.73, 10.21, 11.43]], "O": [[0.22, 6.94, 9.63], [8.82, 10.48, 11.08], [11.23, 2.1, 0.06], [8.46, 3.5, 4.07], [6.96, 5.55, 4.5], [10.48, 4.11, 2.04], [1.71, 2.06, 5.24], [6.44, 8.44, 6.95], [5.05, 4.41, 8.41], [10.2, 5.94, 7.91], [8.81, 2.49, 10.42], [11.21, 3.58, 4.44], [3.16, 11.47, 0.28], [4.22, 1.33, 7.62], [0.1, 1.67, 2.89], [2.69, 8.75, 1.37], [8.96, 8.23, 7.96], [4.18, 9.84, 6.18], [9.07, 3.34, 7.07], [8.04, 6.06, 9.74], [4.74, 3.67, 3.61], [7.21, 8.78, 9.69], [1.58, 4.42, 1.52], [2.07, 9.13, 10.48], [1.8, 11.53, 8.95], [3.78, 1.9, 10.47], [9.72, 7.99, 10.78], [7.99, 4.26, 0.84], [0.15, 6.41, 3.16], [4.81, 6.42, 6.18], [3.22, 8.8, 3.93], [9.4, 0.95, 4.43], [7.57, 6.02, 6.94], [5.37, 7.76, 0.78], [3.34, 5.73, 10.14], [3.61, 0.25, 4.08], [3.75, 6.15, 2.38], [3.14, 7.77, 7.82], [8.36, 7.9, 5.17], [5.67, 7.98, 3.87], [0.1, 8.88, 0.85], [6.56, 3.13, 6.02], [4.96, 9.95, 2.39], [2.82, 2.05, 2.29], [6.23, 11.02, 4.54], [0.93, 11.13, 4.78], [9.68, 5.54, 5.34], [5.38, 7.13, 8.88], [4.24, 3.61, 0.84], [9.01, 8.48, 1.87], [10.06, 10.89, 1.82], [2.45, 5.16, 7.27], [1.16, 11.32, 2.02], [5.52, 1.05, 1.12], [0.12, 11.2, 11.39], [2.13, 4.5, 4.03], [10.39, 4.89, 10.94], [9.37, 1.82, 1.73], [1.56, 2.56, 8.46], [4.68, 10.11, 9.04], [7.94, 11.4, 8.49], [11.28, 7.93, 5.91], [10.53, 10.36, 8.81]], "Ta": [[0.42, 4.63, 2.99], [8.03, 4.25, 5.87], [4.3, 8.11, 2.25], [11.25, 0.63, 1.28], [4.52, 10.32, 4.3], [2.88, 1.34, 8.86], [9.94, 2.42, 3.53], [1.75, 10.15, 0.25], [3.42, 4.23, 2.49], [3.86, 1.62, 0.71], [7.26, 7.26, 8.55], [9.47, 3.34, 0.22], [3.83, 5.79, 8.39], [8.77, 9.97, 9.19], [9.7, 7.11, 6.34], [1.71, 0.85, 3.92], [4.68, 8.89, 7.73], [6.36, 7.07, 5.37], [10.18, 6.36, 9.79], [9.94, 9.31, 0.54]]}}, "density": {"method": "The volume that VASP's r²SCAN+rVV10 gave after the learned potential's quench.", "known_error": "It was 4% from the measured density (root mean square) in 45 oxide glasses and dense films.", "g_per_cm3": 6.71}, "thermal_conductivity": {"method": "Calculated by the harmonic theory of Allen and Feldman, in r²SCAN+rVV10 without spin, by our plane-wave PAW DFT code. That relaxed the cell's atoms again at its volume, to 0.003 eV/Å, and found its force constants by perturbation theory, at 500 eV and Γ. They were interpolated to 4×4×4 wavevectors, with the long-ranged forces of the Born charges. A mode's diffusivity sums its couplings to the others by the heat flux, and we gave that sum's delta function a Gaussian's standard deviation of 0.94 meV, which is four spacings of the lower half of the modes. The modes have Bose–Einstein statistics, and the structure is frozen at every temperature. Anharmonicity, the long free paths of sound waves, any electrons' heat and a film's interfaces are left out.", "known_error": "It usually reads low, and it failed its check on films. For about 55 bulk oxide glasses at room temperature, it gave a median 0.8 of the measured value, and 0.65 to 1.1 for eight in ten. About a quarter of those were measured as diffusivities, which we multiplied by our own heat capacities. For 19 oxide and nitride films the median was 0.8 too, but that range was 0.5 to 1.6, and it predicted the changes between one laboratory's films no better than assuming none. In–Zn and In–Ga–Zn oxides read 0.45 to 0.75, and no oxide of Hf or Zr could be checked. Other temperatures are nearly unchecked, and the cold values can be much lower still, as Si₃N₄'s was at 100 K.", "at_300_k_w_per_m_k": 0.457, "along_x_y_and_z_at_300_k_w_per_m_k": [0.424, 0.506, 0.441], "by_temperature_w_per_m_k": {"100 K": 0.28, "150 K": 0.346, "200 K": 0.394, "250 K": 0.43, "300 K": 0.457, "400 K": 0.493, "500 K": 0.514, "600 K": 0.526}}, "dielectric_response": {"method": "Perturbation theory in r²SCAN+rVV10 by our DFT code, on a shifted 2×2×2 mesh, with the ions' part from the harmonic modes at Γ. One soft mode can dominate that part in a cell.", "known_error": "These weren't themselves checked against measurements. In 356 oxide cells both constants were a median 2% above those of a method in VASP, whose static constant erred by about 25% against measured oxides. That one was 1.6 to 1.8 times too high for five of nine films with much La or Zr, and only 0.4 to 0.6 of the four highest measured constants, those of Nb₂O₅, SrTa₂O₆, LaLuO₃ and a bismuth borate.", "electronic_dielectric_constant": 3.57, "static_dielectric_constant": 15.6, "mean_born_charges_e": {"Ba": 2.87, "O": -2.22, "Ta": 5.11}}, "run_times": ["r²SCAN+rVV10 relaxation, perturbation theory with a field and Allen–Feldman sums in our DFT code (96 atoms): 562 s on 16 vCPUs (AMD EPYC)."]}